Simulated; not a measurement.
{"property": "adsorption energy", "adsorbate": "SF6", "adsorbate_name": "sulfur hexafluoride", "adsorbate_formula": "F6S", "surface": "bare Mo(110)", "series": ["Adsorption of fluorinating gases on bare Mo(110), changing the gas", "Adsorption of compounds of S on bare Mo(110), changing the ligands", "Adsorption of the compounds MF6 on bare Mo(110), changing the central atom M", "Adsorption of SF6 on the close-packed faces of bare metals, changing the metal", "Adsorption of SF6 on the metals, nitrides and oxides that meet in selective deposition, changing the surface"], "definition": "The energy of the slab with one adsorbate, less those of the relaxed clean slab and the free adsorbate, so that a negative one means binding. It has no zero-point, thermal or spin–orbit term.", "method": "Plane-wave PAW DFT, with a dipole correction and Gaussian smearing of 0.2 eV, extrapolated to none. r²SCAN+rVV10 relaxed the slabs at a cutoff of 570 eV with a Γ-centred 3×3 mesh. rev-vdW-DF2 and vdW-DF2 each relaxed the lowest structure and its references again, with no search of its own (so a looser form may be lower in it) and with the slab scaled to its own lattice, at 510 eV (570 for vdW-DF2). The free adsorbate is in a box, at Γ with 0.01 eV of smearing. The DFT code's cutoffs are the middle of a smooth edge, and its single points have its search for lower electronic states. The slab's runs have no spin.", "slab": "The slab was cut from the bulk crystal, with 4 atomic layers. The lowest 2 are held at the bulk's places. Its cell has 64 Mo, and one adsorbate on one side, which is 0.89 per nm².", "search": "The learned potential PET-MAD with D3 and another learned potential proposed poses from 240 starts and 48 further moves. DFT took a few steps in 11 trials, and went on to relax 5. The search was for the whole molecule, and didn't look for its reactions, whose products may lie much lower. Starts were put in contact, so a barrier may lie between the gas and a structure here.", "known_errors": "Against 16 measured energies of NH₃ and small organic molecules on Cu, Ag, Au and Pt, r²SCAN+rVV10 failed our check. It missed them by 0.22 eV on average (31% of their mean), always binding too strongly, and changes between like cases by 0.22 eV (42%). The other methods' errors in the energies were 11% in rev-vdW-DF2, 34% in vdW-DF2 and 55% in RPBE (4 cases). None of those adsorbates had F. Against the RPA on its own structures, on Cu, Ru, Mo and TiN, r²SCAN+rVV10 bound molecules more strongly by 0.42 eV on average (44%, in 38 cases), and atoms and radicals by 0.45 eV (12%, in 17). rev-vdW-DF2 did so by 21% and 13%. In 70 random cases, two searches that were at least as thorough as this one differed by over 0.05 eV in five (by up to 1.2 eV, or about 50%), and in a sixth only one of them found a minimum with the molecule whole. So a lower structure is missed in a few per cent or more. In 25 cases, 1.3 to 2 times the area moved the energy by 0.02 eV on average (1%), and 0.19 at most. On ten metallic faces two more held layers moved CO's and O's energies by 0.06 eV on average (2%), and by 0.13 at most.", "adsorption_energy_eV": {"r²SCAN+rVV10": -0.28, "rev-vdW-DF2": null, "vdW-DF2": null}, "why_null": {"rev-vdW-DF2": "It didn't keep this form in that functional. It is split into FS (bonded to the surface's Mo) and 5 × F (bonded to the surface's Mo). Within the adsorbate 5 S–F bonds opened.", "vdW-DF2": "It didn't keep this form in that functional. It is split into F3S (with no bond to the surface) and 3 × F (bonded to the surface's Mo). Within the adsorbate 3 S–F bonds opened."}, "lower_product_from_another_start": {"about": "So in r²SCAN+rVV10 the whole adsorbate is at best metastable. The barrier to this wasn't calculated and may be high, and other products may lie lower.", "binding": "It is split into S (bonded to the surface's Mo) and 6 × F (bonded to the surface's Mo). Within the adsorbate 6 S–F bonds opened.", "energy_from_the_same_zero_eV": {"r²SCAN+rVV10": -16.23, "rev-vdW-DF2": -15.24, "vdW-DF2": -16.58}}, "in_r²SCAN+rVV10": {"geometry": {"about": "A bond here is a distance within 0.4 Å of the sum of two covalent radii, or 0.3 Å with H.", "binding": "No atom of it is within bonding distance of the surface, and it has no ordinary hydrogen bond.", "pair_that_comes_nearest_to_a_bond_ang": {"adsorbate F to surface Mo": 3.14}, "height_of_its_lowest_F_over_the_outermost_Mo_ang": 3.14, "its_most_changed_bonds_free_and_adsorbed_ang": {"S–F": [[1.574, 1.586], [1.574, 1.582], [1.574, 1.582], [1.574, 1.571]]}, "largest_move_in_the_slab_but_for_H_ang": {"Mo": 0.01}, "shortest_distance_to_its_periodic_images_ang": 8.65}, "parts_of_the_energy_eV": {"straining_the_slab": 0.0, "straining_the_adsorbate": 0.0, "joining_the_two_in_those_shapes": -0.28}, "rVV10's_term_within_the_whole_eV": -0.23, "bader_charges_e": {"net_on_the_adsorbate's_atoms": -0.09}, "dipole_of_the_free_adsorbate_debye": 0.0, "work_function_clean_and_covered_eV": [4.74, 4.55], "d_band_centre_of_the_clean_site_from_the_fermi_level_eV": {"Mo": -0.22}, "structure": {"about": "In Å, from the slab's nearest atom, with z along the outward normal.", "cell_ang": [[10.891, 0.0, 0.0], [-3.63, 10.268, 0.0], [0.0, 0.0, 28.0]], "adsorbate": ["S -1.17 0.77 4.15", "F -2.17 1.46 5.15", "F 0.04 1.27 5.02", "F -1.11 2.10 3.30", "F -1.23 -0.56 4.99", "F -2.38 0.27 3.27", "F -0.16 0.09 3.14"], "nearest_atoms_of_the_slab": ["Mo 0.00 0.00 0.00", "Mo -2.73 0.00 0.00", "Mo -0.91 2.58 0.00", "Mo -3.64 2.57 0.00", "Mo 0.90 -2.57 0.00", "Mo 2.72 0.00 0.00", "Mo -1.82 -2.57 0.00", "Mo 1.81 2.57 0.00", "Mo -5.45 0.00 0.00", "Mo -1.82 5.14 0.00"]}}, "orbital_levels_from_the_vacuum_eV": {"about": "An empty level within 1.2 eV of the vacuum is left out.", "r²SCAN+rVV10": {"free_adsorbate": {"highest_filled": -10.69, "lowest_empty": -2.46}}}, "runs_below": "They are those on the slab with its adsorbate, and any that ran out of memory. The references' had like inputs, and are left out with their warnings. The first steps were stopped after six on purpose, which the DFT code can call a failure.", "run_times": ["relaxations with a learned potential, and not DFT (71 atoms): 42 s on one shared H100.", "search for poses with the learned potential PET-MAD-S 1.6.0 and D3 (71 atoms): 632 s on 16 vCPUs (AMD EPYC).", "r²SCAN+rVV10 first steps from several poses in the DFT code, 4 runs (71 atoms): 380 to 2,504 s each on 8 vCPUs (AMD EPYC).", "r²SCAN+rVV10 relaxation, 4 runs (71 atoms): 231 to 3,282 s each on 8 vCPUs (AMD EPYC).", "run in the DFT code that needed more memory, 2 runs: 310 to 928 s each on 8 vCPUs (AMD EPYC, Intel Xeon).", "r²SCAN+rVV10 single point (71 atoms): 376 s on 16 vCPUs (AMD EPYC).", "r²SCAN+rVV10 single point, 2 runs (71 atoms): 498 to 651 s each on 8 vCPUs (AMD EPYC).", "rev-vdW-DF2 relaxation, 2 runs (71 atoms): 203 to 2,295 s each on 8 vCPUs (AMD EPYC).", "rev-vdW-DF2 single point, 2 runs (71 atoms): 79 to 117 s each on 8 vCPUs (AMD EPYC).", "vdW-DF2 relaxation, 2 runs (71 atoms): 412 to 1,032 s each on 8 vCPUs (AMD EPYC).", "vdW-DF2 single point, 2 runs (71 atoms): 92 to 99 s each on 16 vCPUs (AMD EPYC, Intel Xeon)."]}